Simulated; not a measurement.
{"formula": "Ca2CrSbO6", "space_group": "P2_1/c", "property": "surface energy and band edges", "of": {"face": "(0 0 1)", "terminations": ["2 O, with CrSb at 0.36 Å beneath it as cut", "Ca2O2, with 2 O at 1.57 Å beneath it as cut"]}, "method": {"name": "r²SCAN+U (U = 1 eV on Cr) on a slab, with HSE06 for the band edges that are marked so", "program": "dft", "known_error": "Magnets with a gap are untested, and on ten faces of other crystals ionisation energies were on average 0.8 eV too low in r²SCAN and 0.4 eV off in HSE06, and up to 1.7 and 1.1 too low. No slab in those tests had a U."}, "notes": ["The slab was started in the crystal's magnetic order, and no other was tried at the face.", "The band edges are the crystal's own, and leave out the face's states in the gap, which either side may hold.", "The moments are sizes, for each element's outermost atoms, however deep those lie. Each is within a sphere whose radius is about 0.4 of its atom's shortest bond, so a change in that bond at the face changes the value by that alone.", "The cut breaks 20.1 Ca–O (2.34 to 2.72 Å), 3.4 Cr–O (2.00 Å) and 3.4 Sb–O (1.98 Å) bonds per nm², for the two new faces together.", "The slab's two sides differ, so its energy and stress are their means, and any pair of numbers is in the order of the terminations.", "With a U, the d or f electrons at a face may have several states, and no other was sought.", "The slab is bare and stoichiometric. A learned potential (PET-OMat) chose its cut and starting positions, from which r²SCAN+U relaxed it, with its middle held. A reconstruction may have been missed.", "The values leave out spin–orbit coupling.", "The remaining notes are on the crystal's structure and ground state.", "In our tests on oxides, the gap in r²SCAN with a U missed measured ones by 0.5 eV on average, and was about as often too wide as too narrow.", "r²SCAN+U can choose the wrong magnetic order, or give one to a crystal that really has none."], "values": {"mean_surface_energy_J_per_m2": 1.49, "ionisation_energy_eV": [5.61, 3.75], "electron_affinity_eV": [3.34, 1.48], "ionisation_energy_hse06_eV": [6.44, 4.66], "electron_affinity_hse06_eV": [2.86, 1.07], "filled_surface_states_above_valence_top_eV": 0.17, "empty_surface_states_below_conduction_bottom_eV": 0.93, "mean_tensile_surface_stress_averaged_over_directions_N_per_m": 1.7, "outer_atoms_move_out_from_slab_middle_A": [{"O": -0.05}, {"O": 0.02, "Ca": -0.17}], "moment_within_spheres_of_topmost_atoms_μB": [{"Cr": 2.37}, {"Cr": 2.38}], "their_moment_within_spheres_in_the_crystal_μB": [{"Cr": 2.44}, {"Cr": 2.44}]}, "structure": {"cell": {"a": 5.404, "b": 5.518, "c": 9.386, "beta": 124.93}, "sites": [["Ca", "4e", 0.2376, 0.0485, 0.7493], ["Cr", "2a", 0, 0, 0], ["Sb", "2d", 0.5, 0, 0.5], ["O", "4e", 0.1593, 0.2044, 0.4542], ["O", "4e", 0.2506, 0.7074, 0.4528], ["O", "4e", 0.3403, 0.0266, 0.251]], "relaxed_in": "r²SCAN+U (U = 1 eV on Cr)", "starting_structure": "a calculated one from the Open Quantum Materials Database", "slab": {"atoms": 60, "thickness_A": 23.1, "surface_cell": {"a": 5.4, "b": 5.52, "gamma": 90.0}}}, "ground_state": {"method": "r²SCAN+U", "program": "dft", "energy_above_hull_meV_per_atom": 0, "magnetic_order": "ferromagnetic"}, "notes_on_the_results": {"notes": ["The remaining notes are on the crystal's structure and ground state.", "The gap depends on the magnetic order: on the k-points of the final runs in r²SCAN+U, an order with opposed spins at +2.5 meV per Cr has a gap about 0.3 eV wider than the given order's."]}, "run_times": {"this_property": ["The learned potential PET-OMat, first guess at the structure, which DFT may not use (20 atoms): 11 s on 4 vCPUs (Intel Xeon).", "The learned potential PET-OMat, screening and relaxations of candidate slabs, 3 runs (at most 96 atoms): from 88 s (1 face) to 6.1 min (14 faces) on 16 vCPUs (AMD EPYC), summing to 9.8 min.", "r²SCAN+U single point, 13 runs (spin-polarised): from 10 s (20 atoms, 60 k-points) to 3.6 min (60 atoms, 16 k-points, cell with vacuum) on 16 vCPUs, summing to 12 min.", "r²SCAN+U relaxation in a fixed cell, 6 runs (9 k-points, spin-polarised, cell with vacuum): from 58 s (40 atoms, 5 steps) to 1.9 min (60 atoms, 6 steps) on 16 vCPUs (AMD EPYC), summing to 7.8 min.", "r²SCAN+U single point with band energies, 3 runs (60 atoms, spin-polarised, cell with vacuum): from 3.3 min (12 k-points, bands at 22 k-points) to 5.2 min (16 k-points, bands at 38 k-points) on 16 vCPUs (AMD EPYC), summing to 12 min.", "r²SCAN+U single point with band energies (20 atoms, 36 k-points, bands at 1 k-point, spin-polarised): 16 s on 4 vCPUs (AMD EPYC).", "HSE06 single point with band energies (20 atoms, 36 k-points, bands at 1 k-point, spin-polarised): 73 s on 16 vCPUs (AMD EPYC).", "HSE06 single point, 3 runs (40 atoms, spin-polarised, cell with vacuum): from 21 min (6 k-points) to 24 min (9 k-points) on 16 vCPUs (AMD EPYC), summing to 67 min.", "Together these used 29 vCPU-hours.", "These runs were for 3 cuts of its faces together."]}}